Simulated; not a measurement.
{"material": "AlN with B on 8.33% of the cation sites and Gd on 8.33% of the cation sites, stress-free", "series": ["AlN with 4 B on cation sites and 4 X on cation sites, in a cell of 48 formula units, stress-free: the element X changes", "AlN with n B on cation sites and n Gd on cation sites, in a cell of 48 formula units, stress-free: the number n changes", "AlN with 4 X on cation sites and 4 Gd on cation sites, in a cell of 48 formula units, stress-free: the element X changes"], "method": "Plane-wave PAW DFT in our DFT code, with static nuclei, in a neutral periodic cell of 48 formula units, Al40B4Gd4N48. Structures were searched with the learned potential PET-MAD, which also proposed the steps, and relaxed on r²SCAN+rVV10's forces at the k-point (¼, ¼, ¼). Values in r²SCAN, PBEsol and LDA are each relaxed again in that functional, on its own lattice, and HSE06's are single points on the r²SCAN+rVV10 structures. Energies, gaps and charges are taken on four k-points that include Γ, after a search for lower electronic states, which also tries spin in the main method, and in the others if the gap is narrow. A gap is between the last filled and the first empty level there, a defect's included. The smooth cutoff is centred at 570 eV, or 510 eV in HSE06. The cell's size and c/a are free, and it keeps its hexagonal or cubic shape. The cations are in one fixed quasi-random arrangement. The 4f shell of Gd is held in the core. Coordinations are Hoppe's effective ones, with their weighted bond lengths. The layered structure is the wurtzite's own cell, relaxed with each column's mean buckling held at zero, so it needn't be a minimum. Rock salt and zinc blende have a quasi-random arrangement of their own. Two cells' levels are lined up by the mean electrostatic potential at their N atoms. There is no vibrational, surface or interface energy.", "known_errors": ["The checks against measurements give mean differences, for r²SCAN+rVV10 unless another method is named. Our marks were set beforehand. A value's is in brackets, and changes between compositions or stresses have to be within 50% of their size, with 80% going the right way.", "The lattice constant a, against AlScN and GaScN films: 0.8% off on 13 values (mark 1%); the changes are 31% off; 9 of 9 go the right way. This met our marks.", "The ratio c/a, against AlScN, AlBN, GaScN and ZnMgO films: 0.9% off on 20 values (mark 1.5%); the changes are 33% off; 12 of 12 go the right way. This met our marks.", "The HSE06 gap, against AlScN, AlBN, AlYN and ZnMgO films: 12% off on 13 values (mark 10%); the changes are 39% off; 7 of 8 go the right way. This missed our marks.", "The dopant's share past which rock salt is lower than wurtzite, against where it first appears in films: 33% off on 4 values (mark 25%). This missed our marks. It's 49% against 35 to 40% in AlScN, 37% against 58% in ZnMgO, and 19% against 30% in AlCrN.", "Other dopants weren't checked, nor the effects of vacancies or strain.", "VASP's r²SCAN+rVV10 differs by 1% on 7 energies (of 339 meV per formula unit on average).", "In undoped crystals, on 33 energies (of 350 meV per formula unit on average), the differences from the RPA are 3% for r²SCAN+rVV10, 5% for r²SCAN, 9% for PBEsol, 6% for LDA and 4% for HSE06.", "A doped cell's stress-free phases are searched twice, the second time harder. So a lower form may remain.", "Another quasi-random arrangement of the dopants changed 36 energies between phases by 5% on average, and 27 meV per formula unit at most."], "energy_over_the_wurtzite_phase_meV_per_formula_unit": {"layered hexagonal (held flat)": {"r²SCAN+rVV10": 284.8, "r²SCAN": 290.7, "PBEsol": 246.6, "LDA": 251.2, "HSE06": 280.2, "methods_agree_on_the_sign": "yes"}, "rock salt": {"r²SCAN+rVV10": 367.7, "r²SCAN": 398.9, "PBEsol": 285.0, "LDA": 283.5, "HSE06": 362.1, "methods_agree_on_the_sign": "yes"}, "zinc blende": {"r²SCAN+rVV10": 50.3, "r²SCAN": 51.0, "PBEsol": 44.2, "LDA": 44.7, "HSE06": 55.2, "methods_agree_on_the_sign": "yes"}}, "lowest_of_these": {"r²SCAN+rVV10": "wurtzite", "r²SCAN": "wurtzite", "PBEsol": "wurtzite", "LDA": "wurtzite", "HSE06": "wurtzite"}, "changes": {"from": "AlN, stress-free", "the layered hexagonal (held flat) phase's energy over the wurtzite phase's, in meV per formula unit": {"r²SCAN+rVV10": 67.4, "r²SCAN": 63.3, "PBEsol": 61.9, "LDA": 70.0, "HSE06": 64.3, "methods_agree_on_the_sign": "yes"}, "the rock salt phase's energy over the wurtzite phase's, in meV per formula unit": {"r²SCAN+rVV10": 66.8, "r²SCAN": 56.7, "PBEsol": 76.3, "LDA": 89.5, "HSE06": 71.7, "methods_agree_on_the_sign": "yes"}, "the zinc blende phase's energy over the wurtzite phase's, in meV per formula unit": {"r²SCAN+rVV10": 2.4, "r²SCAN": 2.7, "PBEsol": -0.3, "LDA": -0.4, "HSE06": 2.9, "methods_agree_on_the_sign": "too close to tell"}, "the wurtzite phase's gap, in eV": {"r²SCAN+rVV10": -1.07, "r²SCAN": -1.05, "PBEsol": -0.94, "LDA": -1.16, "HSE06": -1.05, "methods_agree_on_the_sign": "yes"}, "the wurtzite phase's last filled and first empty levels, in eV": {"HSE06": [0.64, -0.41]}}, "phases": {"wurtzite": {"search": "PET-MAD relaxed 59 starts, of which 59 kept this phase, and r²SCAN+rVV10 refined 3.", "r²SCAN+rVV10": {"a_A": 3.141, "c_A": 4.959, "c_over_a": 1.579, "mean_u": 0.3825, "least_and_most_buckling_of_a_column_A": [0.37, 0.83], "volume_per_cation_site_A3": 21.19, "by_element": {"Al": {"coordination": 4.0, "bond_A": 1.897, "bader_charge_e": 2.49}, "B": {"coordination": 3.4, "bond_A": 1.597, "bader_charge_e": 2.2}, "Gd": {"coordination": 4.0, "bond_A": 2.205, "bader_charge_e": 1.85}, "N": {"coordination": 3.4, "bond_A": 1.843, "bader_charge_e": -2.42}}}, "r²SCAN": {"a_A": 3.146, "c_A": 4.966}, "PBEsol": {"a_A": 3.147, "c_A": 4.963}, "LDA": {"a_A": 3.113, "c_A": 4.933}, "gap_eV": {"r²SCAN+rVV10": 3.82, "r²SCAN": 3.85, "PBEsol": 3.17, "LDA": 3.26, "HSE06": 4.58}}, "layered hexagonal (held flat)": {"r²SCAN+rVV10": {"a_A": 3.312, "c_A": 4.317, "c_over_a": 1.303, "mean_u": 0.5, "least_and_most_buckling_of_a_column_A": [0.0, 0.0], "volume_per_cation_site_A3": 20.5, "by_element": {"Al": {"coordination": 4.2, "bond_A": 1.934, "bader_charge_e": 2.51}, "B": {"coordination": 3.0, "bond_A": 1.554, "bader_charge_e": 2.23}, "Gd": {"coordination": 4.4, "bond_A": 2.217, "bader_charge_e": 1.86}, "N": {"coordination": 3.4, "bond_A": 1.858, "bader_charge_e": -2.43}}}, "r²SCAN": {"a_A": 3.315, "c_A": 4.332}, "PBEsol": {"a_A": 3.324, "c_A": 4.299}, "LDA": {"a_A": 3.299, "c_A": 4.253}, "gap_eV": {"r²SCAN+rVV10": 3.01, "r²SCAN": 3.03, "PBEsol": 2.48, "LDA": 2.58, "HSE06": 3.71}, "last_filled_and_first_empty_levels'_shifts_from_the_wurtzite_phase_eV": {"HSE06": [0.72, -0.15]}}, "rock salt": {"search": "PET-MAD relaxed 51 starts, of which 51 kept this phase, and r²SCAN+rVV10 refined 3.", "r²SCAN+rVV10": {"a_A": 4.17, "volume_per_cation_site_A3": 18.13, "by_element": {"Al": {"coordination": 5.4, "bond_A": 2.023, "bader_charge_e": 2.52}, "Gd": {"coordination": 5.7, "bond_A": 2.285, "bader_charge_e": 1.9}, "B": {"coordination": 3.0, "bond_A": 1.487, "bader_charge_e": 2.25}, "N": {"coordination": 4.1, "bond_A": 1.894, "bader_charge_e": -2.45}}}, "r²SCAN": {"a_A": 4.179}, "PBEsol": {"a_A": 4.172}, "LDA": {"a_A": 4.137}, "gap_eV": {"r²SCAN+rVV10": 3.16, "r²SCAN": 3.21, "PBEsol": 2.63, "LDA": 2.59, "HSE06": 3.94}, "last_filled_and_first_empty_levels'_shifts_from_the_wurtzite_phase_eV": {"HSE06": [0.38, -0.26]}}, "zinc blende": {"search": "PET-MAD relaxed 51 starts, of which 51 kept this phase, and r²SCAN+rVV10 refined 3.", "r²SCAN+rVV10": {"a_A": 4.385, "volume_per_cation_site_A3": 21.08, "by_element": {"Al": {"coordination": 4.0, "bond_A": 1.896, "bader_charge_e": 2.48}, "Gd": {"coordination": 4.0, "bond_A": 2.204, "bader_charge_e": 1.83}, "B": {"coordination": 3.6, "bond_A": 1.652, "bader_charge_e": 2.14}, "N": {"coordination": 3.6, "bond_A": 1.864, "bader_charge_e": -2.4}}}, "r²SCAN": {"a_A": 4.396}, "PBEsol": {"a_A": 4.391}, "LDA": {"a_A": 4.356}, "gap_eV": {"r²SCAN+rVV10": 3.23, "r²SCAN": 3.11, "PBEsol": 2.61, "LDA": 2.64, "HSE06": 3.93}, "last_filled_and_first_empty_levels'_shifts_from_the_wurtzite_phase_eV": {"HSE06": [-0.17, -0.82]}}}, "r²SCAN+rVV10_structure_of_the_wurtzite_phase": {"cell_A": [[9.424, 0.0, 0.0], [0.0, 10.882, 0.0], [0.0, 0.0, 9.919]], "fractional_positions": {"Al": "0.9963 0.0024 0.0011; 0.1655 0.2460 0.0025; 0.0005 0.1601 0.2521; 0.1735 0.4095 0.2398; 0.0030 0.9999 0.5007; 0.1671 0.2461 0.4967; 0.0056 0.1642 0.7496; 0.1482 0.4173 0.7611; 0.0034 0.5073 0.9987; 0.1549 0.7642 0.9967; 0.0026 0.6802 0.2506; 0.1698 0.9269 0.2557; 0.0038 0.5027 0.5043; 0.1766 0.7593 0.5102; 0.9985 0.6697 0.7528; 0.1748 0.9210 0.7456; 0.3368 0.0051 0.9985; 0.5013 0.2385 0.9970; 0.3328 0.1634 0.2540; 0.4971 0.3994 0.2364; 0.5104 0.2432 0.4949; 0.3356 0.1743 0.7440; 0.3326 0.4899 0.9577; 0.4983 0.7643 0.9736; 0.4933 0.9280 0.2432; 0.4946 0.7663 0.5223; 0.5049 0.9285 0.7480; 0.8341 0.2391 0.9943; 0.6685 0.1557 0.2416; 0.6660 0.0005 0.4967; 0.8358 0.2462 0.5071; 0.6720 0.1617 0.7551; 0.8331 0.4122 0.7524; 0.6614 0.4992 0.9821; 0.8266 0.7562 0.9938; 0.8345 0.9204 0.2408; 0.6694 0.4911 0.5139; 0.8362 0.7527 0.5111; 0.6590 0.6696 0.7426; 0.8301 0.9217 0.7546", "B": "0.3366 0.0067 0.5058; 0.5468 0.3861 0.7679; 0.2816 0.6591 0.7874; 0.6645 0.0016 0.0012", "Gd": "0.3222 0.6551 0.2285; 0.3497 0.5010 0.5376; 0.8361 0.4146 0.2428; 0.6540 0.6720 0.2548", "N": "0.0022 0.0008 0.1931; 0.1638 0.2423 0.1950; 0.9994 0.1649 0.4439; 0.1601 0.4112 0.4342; 0.0017 0.9979 0.6915; 0.1684 0.2566 0.6879; 0.0028 0.1641 0.9381; 0.1528 0.4075 0.9448; 0.0309 0.5205 0.1859; 0.1462 0.7743 0.1834; 0.0059 0.6734 0.4472; 0.1861 0.9307 0.4533; 0.9908 0.5040 0.6957; 0.1776 0.7459 0.7074; 0.9949 0.6729 0.9395; 0.1679 0.9265 0.9352; 0.3289 0.0065 0.1873; 0.5015 0.2346 0.1876; 0.3378 0.1521 0.4504; 0.5248 0.4027 0.4257; 0.3381 0.0089 0.6710; 0.5098 0.2661 0.6942; 0.3317 0.1682 0.9345; 0.5115 0.3989 0.9121; 0.3381 0.4609 0.1556; 0.4891 0.7775 0.1618; 0.3400 0.6852 0.4518; 0.4865 0.9316 0.4436; 0.2972 0.5295 0.7555; 0.5028 0.7649 0.7073; 0.3204 0.6789 0.9368; 0.5171 0.9386 0.9394; 0.6655 0.9964 0.1702; 0.8358 0.2243 0.1810; 0.6747 0.1629 0.4360; 0.8375 0.4161 0.4694; 0.6707 0.0052 0.6845; 0.8360 0.2458 0.6989; 0.6672 0.1471 0.9455; 0.8349 0.4138 0.9467; 0.6401 0.4904 0.1641; 0.8454 0.7589 0.1820; 0.6637 0.6639 0.4866; 0.8325 0.9149 0.4368; 0.6453 0.4802 0.7052; 0.8362 0.7550 0.6998; 0.6635 0.6674 0.9359; 0.8143 0.9291 0.9470"}}, "run_times": ["one phase's search with PET-MAD, and its r²SCAN+rVV10 relaxations in our DFT code, 6 runs (96 atoms): 123 to 335 s each on 8 vCPUs (AMD EPYC 9755, Intel Xeon).", "one route's r²SCAN+rVV10 relaxations and elastic bands in our DFT code, with starts and steps from PET-MAD (96 atoms): 974 s on 8 vCPUs (AMD EPYC 9755).", "r²SCAN+rVV10 single points in our DFT code, with a search for lower electronic states and Bader charges (96 atoms): 468 s on 8 vCPUs (AMD EPYC 9755).", "the phases, bands and saddle relaxed again in r²SCAN, in our DFT code, with steps from PET-MAD (96 atoms): 506 s on 8 vCPUs (AMD EPYC 9755).", "r²SCAN single points in our DFT code, with a search for lower electronic states (96 atoms): 223 s on 8 vCPUs (AMD EPYC 9755).", "the phases, bands and saddle relaxed again in PBEsol, in our DFT code, with steps from PET-MAD (96 atoms): 506 s on 8 vCPUs (AMD EPYC 9755).", "PBEsol single points in our DFT code, with a search for lower electronic states (96 atoms): 158 s on 8 vCPUs (AMD EPYC 9755).", "the phases, bands and saddle relaxed again in LDA, in our DFT code, with steps from PET-MAD (96 atoms): 796 s on 8 vCPUs (AMD EPYC 9755).", "LDA single points in our DFT code, with a search for lower electronic states (96 atoms): 119 s on 8 vCPUs (AMD EPYC 9755).", "HSE06 single points in our DFT code, with a search for lower electronic states (96 atoms): 32 s on one H100."]}